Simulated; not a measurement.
{"formula": "Mg(OH)2", "space_group": "P-3m1", "property": "the elastic constants, and the bulk, shear and Young's moduli", "method": {"name": "small strains, starting from the crystal as relaxed in rVV10", "program": "VASP 6.6.1", "run_in": "rVV10", "as_run": ["VASP strained the relaxed crystal, in rVV10."], "by_quantity": ["bulk modulus: rVV10, Hill's mean"], "in_general": "The cell is strained slightly along each independent direction, its atoms are relaxed, and the elastic constants are read from the stresses, in the ground state's own method and magnetic order. The moduli are Hill's means for a dense polycrystal at 0 K. They say how a perfect crystal gives at first, and nothing of when it yields or breaks. Our DFT code, VASP or ABINIT gives the forces and stresses, and our own scripts fit the constants to them. Outside our DFT code they also relax the atoms, and they correct VASP's stress for its cutoff."}, "notes": ["VASP strained the relaxed crystal, in rVV10."], "structure": {"cell": {"a": 3.178, "c": 4.679}, "sites": [["Mg", "1a", 0, 0, 0], ["O", "2d", "1/3", "2/3", 0.223], ["H", "2d", "1/3", "2/3", 0.4304]], "relaxed_in": "rVV10", "starting_structure": "a measured one from the Crystallography Open Database"}, "values": {"bulk_modulus_in_GPa": 55, "shear_modulus_in_GPa": 39, "Young's_modulus_in_GPa": 95}, "notes_on_the_results": {"notes": ["Elastic constants in GPa (atoms relaxed under strains of about 1%, x along a and y in the plane of a and b): C₁₁ = 159, C₁₂ = 46.8, C₁₃ = 15.3, C₃₃ = 70.1, C₄₄ = 26.2, C₁₄ = −1.3.", "A polycrystal, by Hill's mean: bulk modulus 54.7 GPa, shear modulus 39.4 GPa, Young's modulus 95.3 GPa, Poisson's ratio 0.21."]}, "run_times": {"this_calculation": ["The learned potential PET-OMat, finite-difference Hessian to precondition DFT's relaxation, 5 runs (5 atoms): 9 to 10 s each on 4 vCPUs (AMD EPYC), summing to 49 s.", "VASP, rVV10 relaxation in a fixed cell for the elastic constants, 5 runs (5 atoms, 450 k-points): from 17 s (1 step) to 66 s (3 steps) on 16 vCPUs, summing to 3.5 min.", "Together these used 60 vCPU-minutes."]}}